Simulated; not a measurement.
{"formula": "CrMnP2", "space_group": "Pmc2_1", "property": "plasma frequency and Fermi velocity", "method": {"name": "r²SCAN", "program": "The DFT code and BoltzTraP2 26.3.1", "known_error": "In our tests on 28 metals, its plasma frequencies missed the measured ones by 13% in the median and were mostly too high, most of all in the magnets Fe and FeSn, at 1.7 and 2.6 times the measured."}, "notes": ["BoltzTraP2 interpolated the bands from 501 irreducible k-points. The sums over the Fermi surface are at 300 K, without spin–orbit coupling. The plasma frequency is Drude's, unscreened. All electrons are taken to have one mean free path λ, which isn't calculated. Correlations that make electrons heavier are left out.", "These are the figures of the magnetic order that is given, and can change much with that order.", "The remaining notes are on the crystal's structure and ground state.", "r²SCAN puts the magnetic metals Cr, Fe and Co too low in energy beside many of their compounds, so one that has been made can seem unstable, most of all where that element is among its competing phases.", "r²SCAN can give a metal moments that are too large, or that the real one lacks, and can choose the wrong order."], "values": {"plasma_frequency_eV": 2.8, "rms_fermi_velocity_1e5_m_per_s": 3.04, "resistivity_times_mean_free_path_1e-16_ohm_m2": 19.7, "lowest_plasma_frequency_eV": 2.38, "highest_plasma_frequency_eV": 3.29, "resistivity_times_mean_free_path_along_best_axis_1e-16_ohm_m2": 15.3, "resistivity_times_mean_free_path_along_worst_axis_1e-16_ohm_m2": 26.4}, "structure": {"cell": {"a": 3.448, "b": 5.999, "c": 5.415}, "sites": [["Cr", "2a", 0, 0.037, 0], ["Mn", "2b", 0.5, 0.4525, 0.0216], ["P", "2a", 0, 0.3277, 0.3032], ["P", "2b", 0.5, 0.1755, 0.7117]], "relaxed_in": "r²SCAN", "starting_structure": "a calculated one from the Materials Project"}, "ground_state": {"method": "r²SCAN", "program": "dft", "energy_above_hull_meV_per_atom": 23, "magnetic_order": "antiferromagnetic"}, "notes_on_the_results": {"notes": ["The plasma frequency is 3.29 eV along c, 2.66 along a and 2.38 along b, with a root mean square of 2.80. On their own k-mesh, these sums have 0.45 states per eV and atom at the Fermi level.", "The resistivity times λ is 15.3 × 10⁻¹⁶ Ω m² along c, 20.4 along a and 26.4 along b, with a harmonic mean of 19.7.", "The remaining notes are on the crystal's structure and ground state.", "Another structure of this formula, one from the Materials Project in space group Pmc2_1 too, with much the same sites, lies 17 meV per atom below the crystal."]}, "run_times": {"this_property": ["r²SCAN single point with band energies, 3 runs (8 atoms, 770 k-points, spin-polarised): from 39 s (bands at 501 k-points) to 43 s (bands at 320 k-points) on 16 vCPUs (Intel Xeon), summing to 2.0 min.", "BoltzTraP2, band interpolation and Boltzmann transport, 2 runs (8 atoms): 4 s (8 bands, 186 irreducible k-points) and 4 s (10 bands, 501 irreducible k-points) on 4 vCPUs (AMD EPYC).", "Together these used 33 vCPU-minutes."]}}